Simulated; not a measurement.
{"formula": "CaAgBiF6", "space_group": "P4_2nm", "property": "elastic stiffness", "method": {"name": "r²SCAN, from the stresses under small strains with the atoms relaxed, at 0 K", "program": "dft", "known_error": "In our tests of r²SCAN on semiconductors and insulators without moments, the bulk modulus was typically 6% from the measured one (167 crystals), and the shear modulus 4%, mostly too high (57)."}, "notes": ["The values leave out spin–orbit coupling.", "The remaining notes are on the crystal's structure and ground state.", "r²SCAN puts Cu's and Ag's filled d levels too high, so such a compound's gap is typically 1 to 2 eV too narrow, and can close.", "With spin–orbit coupling a gap in r²SCAN is usually too narrow, so it needn't be nearer the real one than the gap without."], "caution": "Some of these results are doubtful; see the notes after them.", "structure": {"cell": {"a": 5.298, "c": 11.082}, "sites": [["Ag", "2a", 0, 0, 0], ["Ca", "2a", 0, 0, 0.3338], ["Bi", "2a", 0, 0, 0.6653], ["F", "4c", 0.1846, 0.1846, 0.4969], ["F", "4c", 0.1998, 0.1998, 0.1816], ["F", "4c", 0.1999, 0.1999, 0.8156]], "relaxed_in": "r²SCAN", "starting_structure": "a calculated one from the Alexandria database"}, "values": {"bulk_modulus_GPa": null, "shear_modulus_GPa": null, "young_modulus_GPa": null, "poisson_ratio": null, "elastically_stable": null, "elastic_constants_GPa": null, "density_g_per_cm3": 5.03}, "ground_state": {"method": "r²SCAN", "program": "dft", "energy_above_hull_meV_per_atom": 88, "magnetic_order": "none"}, "notes_on_the_results": {"notes": ["A strain of about 1% moves atoms by up to 0.28 Å, and that cell ends about 3 meV per atom below the relaxed crystal. So the crystal is unstable, or only a small barrier keeps it from a lower structure, and there are no reliable elastic constants. Atoms of the site F1, counting that element's sites in the structure's order, move furthest, one of them roughly along [2−1−1], under the strain ε₂ = −1%, ε₅ = +1.5% (x along a and y in the plane of a and b).", "A linear fit to the stresses all the same gives, in GPa, C₁₁ = −4.4, C₁₂ = 11.5, C₁₃ = 42.1, C₃₃ = 105, C₄₄ = 2.4, C₆₆ = 40.3 (atoms relaxed under strains of about 1%, x along a and y in the plane of a and b). By those the crystal would be mechanically unstable, but such a fit can't show that it is. These numbers may be far off, and don't count as results.", "That fit includes the lower structure's stress, so its numbers aren't this crystal's."]}, "run_times": {"this_property": ["r²SCAN relaxation in a fixed cell for the elastic constants, 4 runs (18 atoms, 64 k-points): from 20 s (6 steps) to 43 s (9 steps) on 16 vCPUs (AMD EPYC), summing to 2.1 min."]}}